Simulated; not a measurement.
{"material": "amorphous Sc₀.₈Ta₀.₂O₁.₇ on GaN", "family": "amorphous insulators on GaN and silicon carbide", "design": {"channel": "GaN", "host": "Sc", "guest": "Ta", "share": 0.2, "nitrogen": 0}, "what": "one periodic stack of amorphous Sc₀.₈Ta₀.₂O₁.₇ and GaN(0001), with two interfaces", "formula": "Ga120Sc32Ta8H18N120O77", "method": "Quenched from the melt with the learned potential PET-MAD, and partly relaxed in r²SCAN with the channel's inner planes held. The barriers use this stack's line-up, HSE06 edges for the channel, and dielectric-dependent PBE0 edges for the vibrating glass. The channel is two mirrored halves, whose backs are capped with hydrogen and face each other across a gap.", "check_against_measurements": {"summary": "Barriers for holes were compared with 18 photoemission values from three groups, mostly of simple oxides on GaN. A change of insulator within one group's values was 0.63 eV off, against 1.03 eV for predicting no change, but among the metal oxides alone it was hardly better than predicting no change. Barriers for electrons failed the same check (1.6 eV off, no better than no change), and oxynitrides, the interface's own dipole and the other properties are unchecked.", "properties": {"barrier for holes": {"bar": "missed, with an error in a change of 0.63 eV, where 0.5 was allowed and predicting no change gives 1.03", "least_change_taken_as_resolved": "0.65 eV"}}, "failed": {"barrier for electrons": "an error in a change of 1.63 eV, against a bar of 0.50 and 1.60 for predicting no change"}}, "known_limit": "Against 12 measured cases on GaN and SiC, ten of this method's conduction edges were within about 0.8 eV, as often high as low. MgO's was about 3 eV too low, and that of an oxide of Al and Ti 1.5 eV too high. So a change in the barrier for electrons between insulators was no better than predicting none.", "caveats": ["By our own rule, a cell is partly crystallised if its cations' strongest Bragg peak is over half a perfect crystal's. Glassy ones have 0.15 to 0.4 of it, and some lie between.", "The hybrid's gaps of these glasses can miss those of real films by about 2 eV either way. Silica's is 9.9 eV against a measured 8.9 (Afanas'ev and Stesmans, 2000), and MgO's barriers on GaN are 2.3 eV for holes and 0.1 for electrons, against a measured 1.2 and 2.8 (Supardan and colleagues, 2019)."], "quench_ps": 13.8, "partly_crystallised": false, "strongest_bragg_peak_of_the_cations": 0.282, "barriers_ev": {"electrons": 1.899, "holes": 0.716}, "r2scan_gap_at_one_k_point_ev": 2.123, "largest_force_left_ev_angstrom": 0.069, "structure_from_learned_potential": {"lattice_angstrom": [[9.567, 5.524, 0.0], [-9.567, 5.524, 0.0], [0.0, 0.0, 46.041]], "sites_fractional": [["Ga", 0.0019, 0.5073, 0.6097], ["Ga", 0.1686, 0.838, 0.6102], ["Ga", 0.9995, 0.0025, 0.6103], ["Ga", 0.1666, 0.3386, 0.6085], ["Ga", 0.3345, 0.668, 0.609], ["Ga", 0.3319, 0.1685, 0.6094], ["Ga", 0.5029, 0.5037, 0.6085], ["Ga", 0.662, 0.8322, 0.6098], ["Ga", 0.5044, 0.0044, 0.6086], ["Ga", 0.6654, 0.3356, 0.6095], ["Ga", 0.8337, 0.672, 0.6108], ["Ga", 0.8361, 0.1752, 0.6092], ["N", 0.1692, 0.6714, 0.5958], ["N", 0.3361, 0.0034, 0.5958], ["N", 0.1645, 0.1694, 0.5959], ["N", 0.3355, 0.5026, 0.5951], ["N", 0.4993, 0.8354, 0.5953], ["N", 0.4995, 0.3349, 0.5956], ["N", 0.6689, 0.6699, 0.595], ["N", 0.8311, 0.003, 0.5972], ["N", 0.6692, 0.1728, 0.5948], ["N", 0.8326, 0.5042, 0.5967], ["N", 0.0008, 0.8359, 0.5959], ["N", 0.0008, 0.3403, 0.5946], ["Ga", 0.167, 0.6673, 0.5532], ["Ga", 0.3336, 0.0002, 0.5532], ["Ga", 0.1662, 0.1668, 0.5532], ["Ga", 0.3336, 0.5003, 0.5528], ["Ga", 0.5001, 0.8335, 0.5529], ["Ga", 0.5, 0.3334, 0.5531], ["Ga", 0.6674, 0.6671, 0.553], ["Ga", 0.8331, 0.0004, 0.5537], ["Ga", 0.6673, 0.1677, 0.5528], ["Ga", 0.8333, 0.5007, 0.5536], ["Ga", 1.0, 0.8333, 0.5535], ["Ga", 0.9999, 0.3343, 0.5528], ["N", 0.0, 0.5, 0.5391], ["N", 0.1667, 0.8333, 0.5391], ["N", 0.0, 0.0, 0.5391], ["N", 0.1667, 0.3333, 0.5391], ["N", 0.3333, 0.6667, 0.5391], ["N", 0.3333, 0.1667, 0.5391], ["N", 0.5, 0.5, 0.5391], ["N", 0.6667, 0.8333, 0.5391], ["N", 0.5, 0.0, 0.5391], ["N", 0.6667, 0.3333, 0.5391], ["N", 0.8333, 0.6667, 0.5391], ["N", 0.8333, 0.1667, 0.5391], ["Ga", 0.0, 0.5, 0.4966], ["Ga", 0.1667, 0.8333, 0.4966], ["Ga", 0.0, 0.0, 0.4966], ["Ga", 0.1667, 0.3333, 0.4966], ["Ga", 0.3333, 0.6667, 0.4966], ["Ga", 0.3333, 0.1667, 0.4966], ["Ga", 0.5, 0.5, 0.4966], ["Ga", 0.6667, 0.8333, 0.4966], ["Ga", 0.5, 0.0, 0.4966], ["Ga", 0.6667, 0.3333, 0.4966], ["Ga", 0.8333, 0.6667, 0.4966], ["Ga", 0.8333, 0.1667, 0.4966], ["N", 0.1667, 0.6667, 0.4827], ["N", 0.3333, 1.0, 0.4827], ["N", 0.1667, 0.1667, 0.4827], ["N", 0.3333, 0.5, 0.4827], ["N", 0.5, 0.8333, 0.4827], ["N", 0.5, 0.3333, 0.4827], ["N", 0.6667, 0.6667, 0.4827], ["N", 0.8333, 1.0, 0.4827], ["N", 0.6667, 0.1667, 0.4827], ["N", 0.8333, 0.5, 0.4827], ["N", 0.0, 0.8333, 0.4827], ["N", 1.0, 0.3333, 0.4827], ["Ga", 0.1667, 0.6667, 0.4402], ["Ga", 0.3333, 1.0, 0.4402], ["Ga", 0.1667, 0.1667, 0.4402], ["Ga", 0.3333, 0.5, 0.4402], ["Ga", 0.5, 0.8333, 0.4402], ["Ga", 0.5, 0.3333, 0.4402], ["Ga", 0.6667, 0.6667, 0.4402], ["Ga", 0.8333, 1.0, 0.4402], ["Ga", 0.6667, 0.1667, 0.4402], ["Ga", 0.8333, 0.5, 0.4402], ["Ga", 0.0, 0.8333, 0.4402], ["Ga", 1.0, 0.3333, 0.4402], ["N", 0.0, 0.5, 0.4263], ["N", 0.1667, 0.8333, 0.4263], ["N", 0.0, 0.0, 0.4263], ["N", 0.1667, 0.3333, 0.4263], ["N", 0.3333, 0.6667, 0.4263], ["N", 0.3333, 0.1667, 0.4263], ["N", 0.5, 0.5, 0.4263], ["N", 0.6667, 0.8333, 0.4263], ["N", 0.5, 0.0, 0.4263], ["N", 0.6667, 0.3333, 0.4263], ["N", 0.8333, 0.6667, 0.4263], ["N", 0.8333, 0.1667, 0.4263], ["Ga", 0.0, 0.5, 0.3838], ["Ga", 0.1667, 0.8333, 0.3838], ["Ga", 0.0, 0.0, 0.3838], ["Ga", 0.1667, 0.3333, 0.3838], ["Ga", 0.3333, 0.6667, 0.3838], ["Ga", 0.3333, 0.1667, 0.3838], ["Ga", 0.5, 0.5, 0.3838], ["Ga", 0.6667, 0.8333, 0.3838], ["Ga", 0.5, 0.0, 0.3838], ["Ga", 0.6667, 0.3333, 0.3838], ["Ga", 0.8333, 0.6667, 0.3838], ["Ga", 0.8333, 0.1667, 0.3838], ["N", 0.1667, 0.6667, 0.3699], ["N", 0.3333, 1.0, 0.3699], ["N", 0.1667, 0.1667, 0.3699], ["N", 0.3333, 0.5, 0.3699], ["N", 0.5, 0.8333, 0.3699], ["N", 0.5, 0.3333, 0.3699], ["N", 0.6667, 0.6667, 0.3699], ["N", 0.8333, 1.0, 0.3699], ["N", 0.6667, 0.1667, 0.3699], ["N", 0.8333, 0.5, 0.3699], ["N", 0.0, 0.8333, 0.3699], ["N", 1.0, 0.3333, 0.3699], ["H", 0.3333, 1.0, 0.3477], ["H", 0.1667, 0.1667, 0.3477], ["H", 0.3333, 0.5, 0.3477], ["H", 0.5, 0.8333, 0.3477], ["H", 0.6667, 0.6667, 0.3477], ["H", 0.6667, 0.1667, 0.3477], ["H", 0.8333, 0.5, 0.3477], ["H", 0.0, 0.8333, 0.3477], ["H", 1.0, 0.3333, 0.3477], ["Ga", 0.0033, 0.5013, 0.001], ["Ga", 0.172, 0.8345, 0.9996], ["Ga", 0.0027, 0.0003, 0.0007], ["Ga", 0.171, 0.3323, 0.9989], ["Ga", 0.3404, 0.6712, 0.9999], ["Ga", 0.333, 0.1635, 0.0009], ["Ga", 0.5009, 0.4992, 0.0073], ["Ga", 0.6722, 0.8345, 0.9991], ["Ga", 0.5029, 0.9996, 0.9996], ["Ga", 0.6762, 0.3357, 0.9988], ["Ga", 0.8375, 0.6633, 0.9979], ["Ga", 0.8371, 0.1639, 0.0007], ["N", 0.1721, 0.6679, 0.0141], ["N", 0.3375, 0.0002, 0.0144], ["N", 0.1694, 0.1663, 0.0147], ["N", 0.3356, 0.5024, 0.0144], ["N", 0.5071, 0.8357, 0.0138], ["N", 0.5041, 0.3322, 0.0127], ["N", 0.671, 0.6661, 0.0132], ["N", 0.835, 0.9968, 0.0149], ["N", 0.6692, 0.1669, 0.0137], ["N", 0.8367, 0.501, 0.0146], ["N", 0.0019, 0.8306, 0.0127], ["N", 0.0045, 0.3337, 0.0132], ["Ga", 0.1674, 0.6673, 0.0563], ["Ga", 0.3339, 0.9994, 0.0565], ["Ga", 0.1667, 0.1666, 0.0566], ["Ga", 0.3316, 0.5004, 0.0571], ["Ga", 0.5012, 0.8341, 0.0562], ["Ga", 0.5008, 0.3313, 0.0568], ["Ga", 0.6695, 0.6689, 0.0567], ["Ga", 0.8334, 0.9996, 0.0567], ["Ga", 0.6668, 0.1664, 0.056], ["Ga", 0.8337, 0.5003, 0.0564], ["Ga", 0.0005, 0.8329, 0.0557], ["Ga", 0.0005, 0.3333, 0.056], ["N", 0.0, 0.5, 0.0703], ["N", 0.1667, 0.8333, 0.0703], ["N", 0.0, 0.0, 0.0703], ["N", 0.1667, 0.3333, 0.0703], ["N", 0.3333, 0.6667, 0.0703], ["N", 0.3333, 0.1667, 0.0703], ["N", 0.5, 0.5, 0.0703], ["N", 0.6667, 0.8333, 0.0703], ["N", 0.5, 0.0, 0.0703], ["N", 0.6667, 0.3333, 0.0703], ["N", 0.8333, 0.6667, 0.0703], ["N", 0.8333, 0.1667, 0.0703], ["Ga", 0.0, 0.5, 0.1128], ["Ga", 0.1667, 0.8333, 0.1128], ["Ga", 0.0, 0.0, 0.1128], ["Ga", 0.1667, 0.3333, 0.1128], ["Ga", 0.3333, 0.6667, 0.1128], ["Ga", 0.3333, 0.1667, 0.1128], ["Ga", 0.5, 0.5, 0.1128], ["Ga", 0.6667, 0.8333, 0.1128], ["Ga", 0.5, 0.0, 0.1128], ["Ga", 0.6667, 0.3333, 0.1128], ["Ga", 0.8333, 0.6667, 0.1128], ["Ga", 0.8333, 0.1667, 0.1128], ["N", 0.1667, 0.6667, 0.1267], ["N", 0.3333, 1.0, 0.1267], ["N", 0.1667, 0.1667, 0.1267], ["N", 0.3333, 0.5, 0.1267], ["N", 0.5, 0.8333, 0.1267], ["N", 0.5, 0.3333, 0.1267], ["N", 0.6667, 0.6667, 0.1267], ["N", 0.8333, 1.0, 0.1267], ["N", 0.6667, 0.1667, 0.1267], ["N", 0.8333, 0.5, 0.1267], ["N", 0.0, 0.8333, 0.1267], ["N", 1.0, 0.3333, 0.1267], ["Ga", 0.1667, 0.6667, 0.1692], ["Ga", 0.3333, 1.0, 0.1692], ["Ga", 0.1667, 0.1667, 0.1692], ["Ga", 0.3333, 0.5, 0.1692], ["Ga", 0.5, 0.8333, 0.1692], ["Ga", 0.5, 0.3333, 0.1692], ["Ga", 0.6667, 0.6667, 0.1692], ["Ga", 0.8333, 1.0, 0.1692], ["Ga", 0.6667, 0.1667, 0.1692], ["Ga", 0.8333, 0.5, 0.1692], ["Ga", 0.0, 0.8333, 0.1692], ["Ga", 1.0, 0.3333, 0.1692], ["N", 0.0, 0.5, 0.1831], ["N", 0.1667, 0.8333, 0.1831], ["N", 0.0, 0.0, 0.1831], ["N", 0.1667, 0.3333, 0.1831], ["N", 0.3333, 0.6667, 0.1831], ["N", 0.3333, 0.1667, 0.1831], ["N", 0.5, 0.5, 0.1831], ["N", 0.6667, 0.8333, 0.1831], ["N", 0.5, 0.0, 0.1831], ["N", 0.6667, 0.3333, 0.1831], ["N", 0.8333, 0.6667, 0.1831], ["N", 0.8333, 0.1667, 0.1831], ["Ga", 0.0, 0.5, 0.2256], ["Ga", 0.1667, 0.8333, 0.2256], ["Ga", 0.0, 0.0, 0.2256], ["Ga", 0.1667, 0.3333, 0.2256], ["Ga", 0.3333, 0.6667, 0.2256], ["Ga", 0.3333, 0.1667, 0.2256], ["Ga", 0.5, 0.5, 0.2256], ["Ga", 0.6667, 0.8333, 0.2256], ["Ga", 0.5, 0.0, 0.2256], ["Ga", 0.6667, 0.3333, 0.2256], ["Ga", 0.8333, 0.6667, 0.2256], ["Ga", 0.8333, 0.1667, 0.2256], ["N", 0.1667, 0.6667, 0.2395], ["N", 0.3333, 1.0, 0.2395], ["N", 0.1667, 0.1667, 0.2395], ["N", 0.3333, 0.5, 0.2395], ["N", 0.5, 0.8333, 0.2395], ["N", 0.5, 0.3333, 0.2395], ["N", 0.6667, 0.6667, 0.2395], ["N", 0.8333, 1.0, 0.2395], ["N", 0.6667, 0.1667, 0.2395], ["N", 0.8333, 0.5, 0.2395], ["N", 0.0, 0.8333, 0.2395], ["N", 1.0, 0.3333, 0.2395], ["H", 0.3333, 1.0, 0.2617], ["H", 0.1667, 0.1667, 0.2617], ["H", 0.3333, 0.5, 0.2617], ["H", 0.5, 0.8333, 0.2617], ["H", 0.6667, 0.6667, 0.2617], ["H", 0.6667, 0.1667, 0.2617], ["H", 0.8333, 0.5, 0.2617], ["H", 0.0, 0.8333, 0.2617], ["H", 1.0, 0.3333, 0.2617], ["Sc", 0.043, 0.8243, 0.7316], ["O", 0.1045, 0.5831, 0.7581], ["O", 0.3151, 0.8353, 0.9124], ["O", 0.392, 0.7278, 0.7018], ["Sc", 0.5911, 0.3873, 0.7465], ["Sc", 0.0793, 0.3835, 0.7717], ["O", 0.5261, 0.6708, 0.9104], ["O", 0.6779, 0.8221, 0.9585], ["Ta", 0.8108, 0.6296, 0.7911], ["O", 0.5026, 0.5055, 0.6488], ["O", 0.8583, 0.3428, 0.9171], ["O", 0.2707, 0.4833, 0.7466], ["O", 0.344, 0.6694, 0.6499], ["O", 0.9354, 0.6402, 0.7093], ["Sc", 0.2136, 0.131, 0.86], ["O", 0.5066, 0.1484, 0.9159], ["O", 0.075, 0.1945, 0.7545], ["O", 0.4284, 0.6937, 0.7817], ["O", 0.3203, 0.1666, 0.6492], ["Sc", 0.6865, 0.168, 0.9364], ["O", 0.4043, 0.8931, 0.8604], ["O", 0.3239, 0.1426, 0.9607], ["O", 0.2306, 0.3672, 0.801], ["O", 0.997, 0.7593, 0.7774], ["O", 0.6583, 0.19, 0.8113], ["O", 0.7967, 0.784, 0.8051], ["O", 0.5346, 0.1862, 0.7557], ["Sc", 0.8024, 0.5163, 0.6775], ["O", 0.1799, 0.8496, 0.6503], ["Sc", 0.8914, 0.1319, 0.7317], ["Sc", 0.3642, 0.5108, 0.8872], ["O", 0.3919, 0.3554, 0.9063], ["O", 0.8253, 0.6763, 0.6518], ["O", 0.8168, 0.6333, 0.958], ["Ta", 0.2155, 0.7877, 0.8721], ["O", 0.0379, 0.2486, 0.7001], ["O", 0.1465, 0.3661, 0.6474], ["Sc", 0.2256, 0.2231, 0.932], ["O", 0.9968, 0.3881, 0.8081], ["O", 0.1553, 0.8987, 0.8562], ["O", 0.502, 0.0018, 0.9588], ["O", 0.7128, 0.5067, 0.9086], ["O", 0.8987, 0.2936, 0.7488], ["Ta", 0.4792, 0.6411, 0.6743], ["Sc", 0.5197, 0.8238, 0.9327], ["Sc", 0.4594, 0.3215, 0.6766], ["O", 0.6695, 0.2664, 0.8653], ["O", 0.9938, 0.985, 0.6504], ["Sc", 0.9335, 0.4823, 0.7326], ["O", 0.8357, 0.354, 0.6932], ["O", 0.9744, 0.9188, 0.7059], ["O", 0.4093, 0.1964, 0.8569], ["O", 0.9924, 0.0112, 0.9615], ["O", 0.1149, 0.527, 0.6997], ["O", 0.6926, 0.0023, 0.9166], ["Sc", 0.4048, 0.7702, 0.8244], ["O", 0.6343, 0.7467, 0.7014], ["Sc", 0.2112, 0.1808, 0.7798], ["Sc", 0.8257, 0.8362, 0.6733], ["Sc", 0.1654, 0.0066, 0.6741], ["O", 0.6287, 0.4383, 0.7041], ["Ta", 0.3316, 0.0078, 0.9341], ["O", 0.5161, 0.1514, 0.6957], ["O", 0.6153, 0.5706, 0.7754], ["O", 0.2074, 0.5258, 0.9069], ["O", 0.2136, 0.876, 0.7067], ["O", 0.2883, 0.1734, 0.7048], ["O", 0.3859, 0.4635, 0.6949], ["O", 0.8503, 0.2248, 0.6489], ["O", 0.0115, 0.5322, 0.6504], ["Sc", 0.5817, 0.8913, 0.7187], ["Sc", 0.3721, 0.0549, 0.7297], ["O", 0.7909, 0.4908, 0.7608], ["Sc", 0.5478, 0.3129, 0.8902], ["Sc", 0.2956, 0.6765, 0.7435], ["Sc", 0.7014, 0.6786, 0.9266], ["O", 0.8429, 0.856, 0.9119], ["O", 0.0102, 0.5344, 0.9614], ["Sc", 0.1542, 0.4365, 0.8367], ["O", 0.4383, 0.9094, 0.7442], ["O", 0.3574, 0.6925, 0.9603], ["Sc", 0.8252, 0.3567, 0.8323], ["O", 0.3801, 0.324, 0.7568], ["O", 0.2023, 0.8488, 0.9598], ["Ta", 0.8623, 0.5079, 0.9311], ["O", 0.1804, 0.6628, 0.8424], ["O", 0.1722, 0.0771, 0.8173], ["O", 0.225, 0.0478, 0.9084], ["O", 0.1853, 0.3126, 0.8672], ["Sc", 0.5208, 0.104, 0.8432], ["O", 0.7134, 0.3449, 0.9597], ["O", 0.0253, 0.6399, 0.9088], ["Sc", 0.2343, 0.3146, 0.7198], ["Sc", 0.4029, 0.4978, 0.7785], ["Ta", 0.0181, 0.3708, 0.6727], ["Sc", 0.205, 0.7128, 0.6757], ["Sc", 0.0314, 0.3435, 0.8974], ["O", 0.6419, 0.7957, 0.6495], ["Sc", 0.1853, 0.6557, 0.9372], ["O", 0.3738, 0.9466, 0.8055], ["O", 0.5587, 0.0314, 0.6473], ["O", 0.2111, 0.3387, 0.961], ["Ta", 0.8657, 0.0109, 0.9331], ["O", 0.5984, 0.9119, 0.813], ["O", 0.0169, 0.1618, 0.9136], ["Sc", 0.56, 0.045, 0.7802], ["O", 0.8234, 0.1342, 0.9615], ["O", 0.6544, 0.3318, 0.6511], ["O", 0.3726, 0.5919, 0.8465], ["O", 0.7231, 0.067, 0.6997], ["Sc", 0.1751, 0.9084, 0.8015], ["O", 0.7135, 0.9619, 0.7543], ["O", 0.9755, 0.3789, 0.8614], ["Sc", 0.6571, 0.8153, 0.7862], ["O", 0.8163, 0.5341, 0.823], ["O", 0.21, 0.0039, 0.7615], ["Ta", 0.6665, 0.1719, 0.6737]]}, "structure_after_r2scan": {"lattice_angstrom": [[9.567, 5.524, 0.0], [-9.567, 5.524, 0.0], [0.0, 0.0, 46.041]], "sites_fractional": [["Ga", 0.9996, 0.5047, 0.6098], ["Ga", 0.1666, 0.8357, 0.61], ["Ga", 0.9966, 0.9994, 0.6103], ["Ga", 0.1637, 0.3365, 0.6088], ["Ga", 0.3322, 0.6661, 0.6091], ["Ga", 0.329, 0.1657, 0.6095], ["Ga", 0.5005, 0.5013, 0.6088], ["Ga", 0.6592, 0.8293, 0.6099], ["Ga", 0.5024, 0.0023, 0.6084], ["Ga", 0.6624, 0.3326, 0.6099], ["Ga", 0.8312, 0.669, 0.611], ["Ga", 0.8333, 0.173, 0.6093], ["N", 0.1671, 0.6691, 0.5958], ["N", 0.3341, 0.0014, 0.5957], ["N", 0.1618, 0.1675, 0.5959], ["N", 0.333, 0.5005, 0.5953], ["N", 0.4971, 0.8332, 0.5952], ["N", 0.497, 0.3327, 0.5957], ["N", 0.6667, 0.6674, 0.5951], ["N", 0.8285, 0.0008, 0.5972], ["N", 0.6672, 0.1709, 0.5947], ["N", 0.8301, 0.5014, 0.5968], ["N", 0.9985, 0.8332, 0.5959], ["N", 0.9983, 0.338, 0.5947], ["Ga", 0.1668, 0.6671, 0.5533], ["Ga", 0.3334, 0.0, 0.5533], ["Ga", 0.1658, 0.1667, 0.5534], ["Ga", 0.3333, 0.5001, 0.553], ["Ga", 0.4998, 0.8332, 0.553], ["Ga", 0.4997, 0.3331, 0.5533], ["Ga", 0.6673, 0.6668, 0.5531], ["Ga", 0.8327, 0.0001, 0.5539], ["Ga", 0.6671, 0.1677, 0.5529], ["Ga", 0.8328, 0.5004, 0.5538], ["Ga", 0.9996, 0.8329, 0.5536], ["Ga", 0.9997, 0.3341, 0.5529], ["N", 0.0, 0.5, 0.5391], ["N", 0.1667, 0.8333, 0.5391], ["N", 0.0, 0.0, 0.5391], ["N", 0.1667, 0.3333, 0.5391], ["N", 0.3333, 0.6667, 0.5391], ["N", 0.3333, 0.1667, 0.5391], ["N", 0.5, 0.5, 0.5391], ["N", 0.6667, 0.8333, 0.5391], ["N", 0.5, 0.0, 0.5391], ["N", 0.6667, 0.3333, 0.5391], ["N", 0.8333, 0.6667, 0.5391], ["N", 0.8333, 0.1667, 0.5391], ["Ga", 0.0, 0.5, 0.4966], ["Ga", 0.1667, 0.8333, 0.4966], ["Ga", 0.0, 0.0, 0.4966], ["Ga", 0.1667, 0.3333, 0.4966], ["Ga", 0.3333, 0.6667, 0.4966], ["Ga", 0.3333, 0.1667, 0.4966], ["Ga", 0.5, 0.5, 0.4966], ["Ga", 0.6667, 0.8333, 0.4966], ["Ga", 0.5, 0.0, 0.4966], ["Ga", 0.6667, 0.3333, 0.4966], ["Ga", 0.8333, 0.6667, 0.4966], ["Ga", 0.8333, 0.1667, 0.4966], ["N", 0.1667, 0.6667, 0.4827], ["N", 0.3333, 1.0, 0.4827], ["N", 0.1667, 0.1667, 0.4827], ["N", 0.3333, 0.5, 0.4827], ["N", 0.5, 0.8333, 0.4827], ["N", 0.5, 0.3333, 0.4827], ["N", 0.6667, 0.6667, 0.4827], ["N", 0.8333, 1.0, 0.4827], ["N", 0.6667, 0.1667, 0.4827], ["N", 0.8333, 0.5, 0.4827], ["N", 0.0, 0.8333, 0.4827], ["N", 1.0, 0.3333, 0.4827], ["Ga", 0.1667, 0.6667, 0.4402], ["Ga", 0.3333, 1.0, 0.4402], ["Ga", 0.1667, 0.1667, 0.4402], ["Ga", 0.3333, 0.5, 0.4402], ["Ga", 0.5, 0.8333, 0.4402], ["Ga", 0.5, 0.3333, 0.4402], ["Ga", 0.6667, 0.6667, 0.4402], ["Ga", 0.8333, 1.0, 0.4402], ["Ga", 0.6667, 0.1667, 0.4402], ["Ga", 0.8333, 0.5, 0.4402], ["Ga", 0.0, 0.8333, 0.4402], ["Ga", 1.0, 0.3333, 0.4402], ["N", 0.0, 0.5, 0.4263], ["N", 0.1667, 0.8333, 0.4263], ["N", 0.0, 0.0, 0.4263], ["N", 0.1667, 0.3333, 0.4263], ["N", 0.3333, 0.6667, 0.4263], ["N", 0.3333, 0.1667, 0.4263], ["N", 0.5, 0.5, 0.4263], ["N", 0.6667, 0.8333, 0.4263], ["N", 0.5, 0.0, 0.4263], ["N", 0.6667, 0.3333, 0.4263], ["N", 0.8333, 0.6667, 0.4263], ["N", 0.8333, 0.1667, 0.4263], ["Ga", 0.0, 0.5, 0.3838], ["Ga", 0.1667, 0.8333, 0.3838], ["Ga", 0.0, 0.0, 0.3838], ["Ga", 0.1667, 0.3333, 0.3838], ["Ga", 0.3333, 0.6667, 0.3838], ["Ga", 0.3333, 0.1667, 0.3838], ["Ga", 0.5, 0.5, 0.3838], ["Ga", 0.6667, 0.8333, 0.3838], ["Ga", 0.5, 0.0, 0.3838], ["Ga", 0.6667, 0.3333, 0.3838], ["Ga", 0.8333, 0.6667, 0.3838], ["Ga", 0.8333, 0.1667, 0.3838], ["N", 0.1667, 0.6667, 0.3699], ["N", 0.3333, 1.0, 0.3699], ["N", 0.1667, 0.1667, 0.3699], ["N", 0.3333, 0.5, 0.3699], ["N", 0.5, 0.8333, 0.3699], ["N", 0.5, 0.3333, 0.3699], ["N", 0.6667, 0.6667, 0.3699], ["N", 0.8333, 1.0, 0.3699], ["N", 0.6667, 0.1667, 0.3699], ["N", 0.8333, 0.5, 0.3699], ["N", 0.0, 0.8333, 0.3699], ["N", 1.0, 0.3333, 0.3699], ["H", 0.3333, 1.0, 0.3477], ["H", 0.1667, 0.1667, 0.3477], ["H", 0.3333, 0.5, 0.3477], ["H", 0.5, 0.8333, 0.3477], ["H", 0.6667, 0.6667, 0.3477], ["H", 0.6667, 0.1667, 0.3477], ["H", 0.8333, 0.5, 0.3477], ["H", 0.0, 0.8333, 0.3477], ["H", 1.0, 0.3333, 0.3477], ["Ga", 0.0012, 0.5006, 0.0006], ["Ga", 0.1699, 0.8332, 0.9996], ["Ga", 0.0006, 0.9991, 0.0005], ["Ga", 0.1689, 0.331, 0.9984], ["Ga", 0.3384, 0.6699, 0.9998], ["Ga", 0.3307, 0.1618, 0.0005], ["Ga", 0.4995, 0.4984, 0.0067], ["Ga", 0.6701, 0.8335, 0.9989], ["Ga", 0.5009, 0.9988, 0.9993], ["Ga", 0.6746, 0.335, 0.9984], ["Ga", 0.8354, 0.6624, 0.9975], ["Ga", 0.8348, 0.1626, 0.0002], ["N", 0.1702, 0.6667, 0.014], ["N", 0.3359, 0.9991, 0.0144], ["N", 0.1677, 0.1653, 0.0145], ["N", 0.3339, 0.5009, 0.0142], ["N", 0.5054, 0.8349, 0.0137], ["N", 0.5023, 0.331, 0.0125], ["N", 0.6697, 0.6655, 0.0131], ["N", 0.8333, 0.9962, 0.0148], ["N", 0.6677, 0.1663, 0.0134], ["N", 0.835, 0.5003, 0.0143], ["N", 1.0, 0.8296, 0.0126], ["N", 0.0024, 0.3328, 0.0129], ["Ga", 0.1671, 0.667, 0.0562], ["Ga", 0.3338, 0.9993, 0.0563], ["Ga", 0.1664, 0.1665, 0.0563], ["Ga", 0.3313, 0.5001, 0.0569], ["Ga", 0.5011, 0.8342, 0.056], ["Ga", 0.5006, 0.3311, 0.0565], ["Ga", 0.6694, 0.6689, 0.0565], ["Ga", 0.8332, 0.9996, 0.0565], ["Ga", 0.6666, 0.1663, 0.0558], ["Ga", 0.8336, 0.5003, 0.0562], ["Ga", 0.0001, 0.8326, 0.0556], ["Ga", 0.0002, 0.3332, 0.0557], ["N", 0.0, 0.5, 0.0703], ["N", 0.1667, 0.8333, 0.0703], ["N", 0.0, 0.0, 0.0703], ["N", 0.1667, 0.3333, 0.0703], ["N", 0.3333, 0.6667, 0.0703], ["N", 0.3333, 0.1667, 0.0703], ["N", 0.5, 0.5, 0.0703], ["N", 0.6667, 0.8333, 0.0703], ["N", 0.5, 0.0, 0.0703], ["N", 0.6667, 0.3333, 0.0703], ["N", 0.8333, 0.6667, 0.0703], ["N", 0.8333, 0.1667, 0.0703], ["Ga", 0.0, 0.5, 0.1128], ["Ga", 0.1667, 0.8333, 0.1128], ["Ga", 0.0, 0.0, 0.1128], ["Ga", 0.1667, 0.3333, 0.1128], ["Ga", 0.3333, 0.6667, 0.1128], ["Ga", 0.3333, 0.1667, 0.1128], ["Ga", 0.5, 0.5, 0.1128], ["Ga", 0.6667, 0.8333, 0.1128], ["Ga", 0.5, 0.0, 0.1128], ["Ga", 0.6667, 0.3333, 0.1128], ["Ga", 0.8333, 0.6667, 0.1128], ["Ga", 0.8333, 0.1667, 0.1128], ["N", 0.1667, 0.6667, 0.1267], ["N", 0.3333, 1.0, 0.1267], ["N", 0.1667, 0.1667, 0.1267], ["N", 0.3333, 0.5, 0.1267], ["N", 0.5, 0.8333, 0.1267], ["N", 0.5, 0.3333, 0.1267], ["N", 0.6667, 0.6667, 0.1267], ["N", 0.8333, 1.0, 0.1267], ["N", 0.6667, 0.1667, 0.1267], ["N", 0.8333, 0.5, 0.1267], ["N", 0.0, 0.8333, 0.1267], ["N", 1.0, 0.3333, 0.1267], ["Ga", 0.1667, 0.6667, 0.1692], ["Ga", 0.3333, 1.0, 0.1692], ["Ga", 0.1667, 0.1667, 0.1692], ["Ga", 0.3333, 0.5, 0.1692], ["Ga", 0.5, 0.8333, 0.1692], ["Ga", 0.5, 0.3333, 0.1692], ["Ga", 0.6667, 0.6667, 0.1692], ["Ga", 0.8333, 1.0, 0.1692], ["Ga", 0.6667, 0.1667, 0.1692], ["Ga", 0.8333, 0.5, 0.1692], ["Ga", 0.0, 0.8333, 0.1692], ["Ga", 1.0, 0.3333, 0.1692], ["N", 0.0, 0.5, 0.1831], ["N", 0.1667, 0.8333, 0.1831], ["N", 0.0, 0.0, 0.1831], ["N", 0.1667, 0.3333, 0.1831], ["N", 0.3333, 0.6667, 0.1831], ["N", 0.3333, 0.1667, 0.1831], ["N", 0.5, 0.5, 0.1831], ["N", 0.6667, 0.8333, 0.1831], ["N", 0.5, 0.0, 0.1831], ["N", 0.6667, 0.3333, 0.1831], ["N", 0.8333, 0.6667, 0.1831], ["N", 0.8333, 0.1667, 0.1831], ["Ga", 0.0, 0.5, 0.2256], ["Ga", 0.1667, 0.8333, 0.2256], ["Ga", 0.0, 0.0, 0.2256], ["Ga", 0.1667, 0.3333, 0.2256], ["Ga", 0.3333, 0.6667, 0.2256], ["Ga", 0.3333, 0.1667, 0.2256], ["Ga", 0.5, 0.5, 0.2256], ["Ga", 0.6667, 0.8333, 0.2256], ["Ga", 0.5, 0.0, 0.2256], ["Ga", 0.6667, 0.3333, 0.2256], ["Ga", 0.8333, 0.6667, 0.2256], ["Ga", 0.8333, 0.1667, 0.2256], ["N", 0.1667, 0.6667, 0.2395], ["N", 0.3333, 1.0, 0.2395], ["N", 0.1667, 0.1667, 0.2395], ["N", 0.3333, 0.5, 0.2395], ["N", 0.5, 0.8333, 0.2395], ["N", 0.5, 0.3333, 0.2395], ["N", 0.6667, 0.6667, 0.2395], ["N", 0.8333, 1.0, 0.2395], ["N", 0.6667, 0.1667, 0.2395], ["N", 0.8333, 0.5, 0.2395], ["N", 0.0, 0.8333, 0.2395], ["N", 1.0, 0.3333, 0.2395], ["H", 0.3333, 1.0, 0.2617], ["H", 0.1667, 0.1667, 0.2617], ["H", 0.3333, 0.5, 0.2617], ["H", 0.5, 0.8333, 0.2617], ["H", 0.6667, 0.6667, 0.2617], ["H", 0.6667, 0.1667, 0.2617], ["H", 0.8333, 0.5, 0.2617], ["H", 0.0, 0.8333, 0.2617], ["H", 1.0, 0.3333, 0.2617], ["Sc", 0.0291, 0.8148, 0.732], ["O", 0.0917, 0.5718, 0.7584], ["O", 0.3079, 0.8296, 0.9128], ["O", 0.382, 0.7172, 0.7022], ["Sc", 0.5746, 0.3745, 0.7474], ["Sc", 0.0642, 0.3713, 0.7719], ["O", 0.5171, 0.6659, 0.9103], ["O", 0.6725, 0.8193, 0.9583], ["Ta", 0.7932, 0.6136, 0.7916], ["O", 0.4951, 0.4984, 0.649], ["O", 0.8515, 0.3405, 0.9168], ["O", 0.257, 0.472, 0.747], ["O", 0.3378, 0.6638, 0.6498], ["O", 0.9195, 0.6301, 0.71], ["Sc", 0.1983, 0.1168, 0.8603], ["O", 0.4983, 0.1419, 0.9158], ["O", 0.0608, 0.1816, 0.7545], ["O", 0.4149, 0.6825, 0.7818], ["O", 0.3115, 0.1581, 0.649], ["Sc", 0.6801, 0.1647, 0.9358], ["O", 0.3832, 0.878, 0.8608], ["O", 0.3174, 0.1381, 0.9605], ["O", 0.213, 0.3525, 0.8013], ["O", 0.9794, 0.7444, 0.7778], ["O", 0.6392, 0.1769, 0.8121], ["O", 0.7786, 0.7685, 0.8053], ["O", 0.5156, 0.1731, 0.7565], ["Sc", 0.7875, 0.5066, 0.6784], ["O", 0.1748, 0.843, 0.65], ["Sc", 0.8794, 0.1196, 0.7318], ["Sc", 0.3533, 0.5034, 0.8871], ["O", 0.3842, 0.3503, 0.9068], ["O", 0.8171, 0.6677, 0.6518], ["O", 0.8099, 0.6298, 0.9577], ["Ta", 0.1919, 0.7711, 0.8731], ["O", 0.0274, 0.2404, 0.7002], ["O", 0.1381, 0.3588, 0.6476], ["Sc", 0.2171, 0.2156, 0.932], ["O", 0.9816, 0.3784, 0.8082], ["O", 0.1341, 0.8823, 0.8562], ["O", 0.4963, 0.9978, 0.9587], ["O", 0.7062, 0.5015, 0.9083], ["O", 0.8868, 0.2827, 0.7483], ["Ta", 0.4698, 0.6326, 0.6747], ["Sc", 0.5126, 0.8202, 0.9324], ["Sc", 0.446, 0.313, 0.6768], ["O", 0.656, 0.2541, 0.8661], ["O", 0.9859, 0.9748, 0.65], ["Sc", 0.9206, 0.4724, 0.7331], ["O", 0.8257, 0.3464, 0.693], ["O", 0.9639, 0.9109, 0.7059], ["O", 0.3953, 0.1846, 0.8575], ["O", 0.9863, 0.0052, 0.9613], ["O", 0.1043, 0.5204, 0.7], ["O", 0.6859, 0.998, 0.9163], ["Sc", 0.3855, 0.7588, 0.8253], ["O", 0.625, 0.7375, 0.7013], ["Sc", 0.1955, 0.1675, 0.7802], ["Sc", 0.8167, 0.8286, 0.6733], ["Sc", 0.1565, 0.9969, 0.6741], ["O", 0.6136, 0.4245, 0.7047], ["Ta", 0.3245, 0.001, 0.9341], ["O", 0.5044, 0.1379, 0.6959], ["O", 0.5972, 0.5505, 0.7762], ["O", 0.1967, 0.5201, 0.9063], ["O", 0.1993, 0.8642, 0.7066], ["O", 0.278, 0.1634, 0.7047], ["O", 0.3724, 0.4532, 0.6947], ["O", 0.843, 0.2191, 0.6489], ["O", 0.0089, 0.5267, 0.6502], ["Sc", 0.5708, 0.8813, 0.7194], ["Sc", 0.3573, 0.0424, 0.7298], ["O", 0.7759, 0.4782, 0.7608], ["Sc", 0.5357, 0.3052, 0.89], ["Sc", 0.2831, 0.6651, 0.744], ["Sc", 0.6911, 0.6713, 0.9261], ["O", 0.833, 0.8489, 0.9116], ["O", 0.0044, 0.5316, 0.961], ["Sc", 0.1386, 0.4209, 0.837], ["O", 0.4252, 0.899, 0.7442], ["O", 0.352, 0.6868, 0.9602], ["Sc", 0.8093, 0.3413, 0.8325], ["O", 0.3623, 0.3112, 0.7569], ["O", 0.1961, 0.843, 0.96], ["Ta", 0.8559, 0.5048, 0.9309], ["O", 0.1597, 0.6479, 0.8435], ["O", 0.158, 0.065, 0.8178], ["O", 0.2166, 0.0395, 0.9084], ["O", 0.1757, 0.3026, 0.8681], ["Sc", 0.5065, 0.0901, 0.8448], ["O", 0.7075, 0.3422, 0.9592], ["O", 0.0213, 0.6383, 0.9078], ["Sc", 0.2226, 0.3038, 0.7204], ["Sc", 0.3867, 0.4848, 0.7794], ["Ta", 0.0092, 0.3635, 0.6729], ["Sc", 0.1958, 0.7047, 0.676], ["Sc", 0.0218, 0.333, 0.8975], ["O", 0.6342, 0.7885, 0.6493], ["Sc", 0.1809, 0.6506, 0.9374], ["O", 0.3532, 0.929, 0.8053], ["O", 0.5535, 0.0264, 0.647], ["O", 0.2018, 0.3341, 0.9603], ["Ta", 0.8565, 0.0025, 0.9333], ["O", 0.5793, 0.9012, 0.814], ["O", 0.0076, 0.1516, 0.9136], ["Sc", 0.5382, 0.0311, 0.781], ["O", 0.816, 0.1296, 0.9612], ["O", 0.6459, 0.3241, 0.6511], ["O", 0.3557, 0.5783, 0.8462], ["O", 0.7124, 0.0557, 0.6995], ["Sc", 0.1561, 0.8937, 0.802], ["O", 0.7008, 0.9476, 0.7545], ["O", 0.959, 0.3571, 0.8614], ["Sc", 0.6402, 0.8056, 0.7875], ["O", 0.7969, 0.5176, 0.8236], ["O", 0.1924, 0.9895, 0.7616], ["Ta", 0.657, 0.164, 0.6742]]}, "definitions": "The barrier for holes is the channel's valence edge less the insulator's, and that for electrons is the insulator's conduction edge less the channel's. By our own rule, the glass's valence edge passes over one filled level for every 20 anions, which in oxides usually puts it 0.2 to 0.7 eV under the highest, and with nitrogen can put it further. Its conduction edge passes over up to as many empty levels that are spread over fewer than ten atoms.", "run_times": ["r²SCAN and HSE06 on the channel's crystal (4 atoms): 11 s on 16 vCPUs (Intel Xeon).", "melt, quench and vibrations of the glass with PET-MAD, 6 runs (108 atoms): 968 to 3,310 s each on 4 vCPUs (AMD EPYC, Intel Xeon).", "r²SCAN relaxation of the glass in the DFT code, 6 runs (108 atoms): 245 to 1,300 s each on 16 vCPUs (AMD EPYC, Intel Xeon).", "levels of the glass in the DFT code, once with HSE06 and twice with dielectric-dependent PBE0, 6 runs (108 atoms): 256 to 630 s each on 16 vCPUs (AMD EPYC, Intel Xeon).", "melt and quench of the insulator on the channel with PET-MAD, 10 runs (285 atoms): 604 to 3,430 s each on 16 vCPUs (AMD EPYC, Intel Xeon).", "r²SCAN relaxation of the stack in the DFT code, 10 runs (375 atoms): 436 to 1,107 s each on 16 vCPUs (AMD EPYC, Intel Xeon)."]}